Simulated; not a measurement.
{"formula": "FeGeOSe", "space_group": "Pca2_1", "property": "magnetic ordering temperature, exchange couplings and magnons", "method": {"name": "r²SCAN+rVV10 fit to collinear orders' energies, with a classical Monte Carlo", "program": "The DFT code and UppASD 6.0.2", "known_error": "On insulators in our tests, it came within a quarter of the measured ordering temperature for 8 of 17, and was mostly too high."}, "notes": ["The couplings are from the energies of collinear orders, with the relaxed crystal held. 21 runs were made, in cells of up to 32 atoms. The k-meshes have 32 to 72 points.", "The Curie–Weiss temperature is much rougher than an ordering temperature, and can have the wrong sign where couplings compete.", "A coupling's neighbours are the number of such pairs that an atom of its first site has, on average.", "With the same couplings, quantum spins S would have mean-field and Curie–Weiss temperatures (S + 1)/S times as large as these classical ones.", "For Cr, Mn, Fe and Ni, r²SCAN's couplings are about 1.2 to 2.2 times too strong (judging by Alaei et al., arXiv:2504.15764). Classical spins order too low, which partly hides that in the temperature.", "The remaining notes are on the crystal's structure and ground state.", "Without a U, the gap in r²SCAN+rVV10 of a compound with moments on an open d shell can be several times too narrow.", "r²SCAN+rVV10 can choose the wrong magnetic order, or give one to a crystal that really has none."], "caution": "Some of these results are doubtful; see the notes after them.", "structure": {"cell": {"a": 5.726, "b": 8.923, "c": 5.711}, "sites": [["Fe", "4a", 0.0874, 0.049, 0], ["Ge", "4a", -0.0034, 0.6829, 0.1286], ["O", "4a", 0.0878, 0.0997, 0.6708], ["Se", "4a", 0.0656, 0.7166, 0.6871]], "relaxed_in": "r²SCAN+rVV10", "starting_structure": "a calculated one from the Open Quantum Materials Database"}, "values": {"neel_temperature_K": 166, "mean_field_temperature_K": 376, "curie_weiss_temperature_K": -3.1, "model_keeps_the_order": true, "magnon_bandwidth_meV": 68, "fastest_magnon_speed_km_per_s": 11, "mean_spins_with_what_they_induce_μB": {"Fe": 4.0}, "chief_couplings": [{"pair": "Fe–Fe", "distance_Å": 2.99, "neighbours": 2, "spins": "parallel", "J_meV": 21.6}, {"pair": "Fe–Fe", "distance_Å": 3.15, "neighbours": 2, "spins": "opposed", "J_meV": -24.5}, {"pair": "Fe–Fe", "distance_Å": 3.41, "neighbours": 2, "spins": "opposed", "J_meV": -3.0}, {"pair": "Fe–Fe", "distance_Å": 4.8, "neighbours": 2, "spins": "opposed", "J_meV": 2.0}, {"pair": "Fe–Fe", "distance_Å": 5.59, "neighbours": 2, "spins": "opposed", "J_meV": 1.0}, {"pair": "Fe–Fe", "distance_Å": 5.73, "neighbours": 2, "spins": "parallel", "J_meV": 2.5}]}, "ground_state": {"method": "r²SCAN+rVV10", "program": "dft", "energy_above_hull_meV_per_atom": 224, "magnetic_order": "antiferromagnetic"}, "notes_on_the_results": {"notes": ["They are fitted to E = −Σ J e·e over pairs of unit vectors, so a positive J favours parallel spins. There are 8 couplings, out to 8.5 Å, which take in those of longer bonds. Of the couplings, 2 are too small to tell from none, and taken as none. The fit has no separate term for 3 bonds within that reach, the shortest at 6.45 Å, so their couplings are either missing or taken in by others. The fit misses the energies by 0.97 meV per spin, where those energies span 90 meV per spin. So large a misfit could hide weak couplings that matter, so the results are rough.", "All of one atom's couplings add up to: Fe +97.3 meV. In such a sum each counts as positive where it favours this order. In the model, parallel spins lie 49 meV per spin above this order, with the structure held.", "In the model this order is stable against every small turn, so no spiral, canting or other order lies lower.", "In one direction its order has next to no stiffness, since its layers or chains are hardly coupled or since couplings cancel, and a lone layer or chain of such spins never quite orders. So the Monte Carlo's figure is only an estimate: the temperature at which the order spreads across the finite sample that was simulated, or across one of its layers. Whether and where the real crystal orders would depend on its anisotropy and on quantum fluctuations, which are left out.", "The magnons are from linear spin-wave theory without anisotropy. The long waves' speed in the slowest direction couldn't be settled.", "The remaining notes are on the crystal's structure and ground state.", "The crystal's relaxation moved far from the starting structure."]}, "run_times": {"this_property": ["r²SCAN+rVV10 single point, 21 runs (spin-polarised): from 17 s (16 atoms, 72 k-points) to 31 s (32 atoms, 32 k-points) on 16 vCPUs (AMD EPYC), summing to 8.7 min.", "UppASD, classical Heisenberg Monte Carlo temperature scan with the model's ground state and spin waves (8 spins and 48 couplings per cell, supercells of some thousands of spins): 70 s on 16 vCPUs (AMD EPYC).", "Together these used 2.6 vCPU-hours."]}}